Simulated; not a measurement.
{"series": "The ions of Zr(OH)ₙ, in the gas", "what_changes": "the number of OH ligands, n", "about": "These values are gathered from the members' own records, and the series may have further members that aren't given here. A pair of members is compared in the methods that have both. The methods disagree on it if two put it in opposite orders, each by more than any stated margin, and it's otherwise too close to tell if one is within that margin. Signs are counted likewise. A percentage is null where the mean size is within the margin. Agreement between methods doesn't show that they're right.", "quantities": [{"quantity": "the vertical ionisation energy, in eV", "methods_and_checks": ["Single points in PySCF, in a triple-zeta basis with diffuse functions (quadruple zeta for CCSD(T)), on ωB97X-D3(BJ) structures, with a shared spin–orbit shift and, unless the value is vertical, zero-point energy. A member may never have been made. The check that follows covers only the members that are marked as within it. On 24 measured vertical ionisation energies of transition metals' compounds (d⁰ and d¹⁰ halides and oxides, metallocenes and two carbonyls), ωB97M-V is off by a mean of 0.22 eV (2.3%), which passes the limit of 5% that was set beforehand, as do its trends."], "members": [{"member": "Zr(OH)", "note": "In the reference determinant of B2GP-PLYP-D3(BJ), Zr(OH) is a mixture of spins (⟨S²⟩ is 0.98, against 0.75 for a pure doublet), which makes B2GP-PLYP-D3(BJ) less sure.", "ωB97M-V": 6.22, "PBE0-D3(BJ)": 6.01, "r²SCAN-D4": 6.02, "B2GP-PLYP-D3(BJ)": 6.14, "CCSD(T)": 6.37}, {"member": "Zr(OH)2", "note": "The methods disagree on the spin of Zr(OH)2: the singlet is lower in ωB97M-V, by up to 0.05 eV. The relaxed Zr(OH)2 is taken as the triplet in every method. The lowest state of Zr(OH)2⁺ at the neutral's structure differs from the neutral's by more than one electron's orbital, so a spectrum's first strong band may be another's.", "ωB97M-V": 6.29, "PBE0-D3(BJ)": 6.47, "r²SCAN-D4": 6.51, "B2GP-PLYP-D3(BJ)": 6.42, "CCSD(T)": 6.5}, {"member": "Zr(OH)3", "ωB97M-V": 6.5, "PBE0-D3(BJ)": 6.56, "r²SCAN-D4": 6.54, "B2GP-PLYP-D3(BJ)": 6.52, "CCSD(T)": 6.56}, {"member": "Zr(OH)4", "ωB97M-V": 11.06, "PBE0-D3(BJ)": 10.51, "r²SCAN-D4": 10.05, "B2GP-PLYP-D3(BJ)": 11.06, "CCSD(T)": 11.18}], "agreement": {"margin": 0.05, "all methods": {"on_each_member's_sign": {"agree": 4, "disagree": 0}, "on_each_pair's_order": {"agree": 5, "disagree": 0, "too_close_to_tell": 1}}, "PBE0-D3(BJ) against ωB97M-V": {"on_each_member's_sign": {"agree": 4, "disagree": 0}, "on_each_pair's_order": {"agree": 6, "disagree": 0}, "mean_difference": -0.13, "mean_absolute_difference_as_percent_of_the_mean_size": 3.3, "mean_absolute_difference_in_changes_between_members_as_percent_of_their_mean_size": 16.7}, "r²SCAN-D4 against ωB97M-V": {"on_each_member's_sign": {"agree": 4, "disagree": 0}, "on_each_pair's_order": {"agree": 5, "disagree": 0, "too_close_to_tell": 1}, "mean_difference": -0.238, "mean_absolute_difference_as_percent_of_the_mean_size": 4.9, "mean_absolute_difference_in_changes_between_members_as_percent_of_their_mean_size": 26.7}, "B2GP-PLYP-D3(BJ) against ωB97M-V": {"on_each_member's_sign": {"agree": 4, "disagree": 0}, "on_each_pair's_order": {"agree": 6, "disagree": 0}, "mean_difference": 0.0175, "mean_absolute_difference_as_percent_of_the_mean_size": 0.8, "mean_absolute_difference_in_changes_between_members_as_percent_of_their_mean_size": 4.4}, "CCSD(T) against ωB97M-V": {"on_each_member's_sign": {"agree": 4, "disagree": 0}, "on_each_pair's_order": {"agree": 6, "disagree": 0}, "mean_difference": 0.135, "mean_absolute_difference_as_percent_of_the_mean_size": 1.8, "mean_absolute_difference_in_changes_between_members_as_percent_of_their_mean_size": 3.3}}}, {"quantity": "the adiabatic ionisation energy, in eV", "methods_and_checks": ["Single points in PySCF, in a triple-zeta basis with diffuse functions (quadruple zeta for CCSD(T)), on ωB97X-D3(BJ) structures, with a shared spin–orbit shift and, unless the value is vertical, zero-point energy. A member may never have been made. Each ion has the lowest form that any start reached. Other isomers weren't searched for, and may lie lower. The check that follows covers only the members that are marked as within it. On 23 measured adiabatic ionisation energies of transition metals' compounds (small oxides, carbonyls, Cp compounds and three monofluorides), ωB97M-V is off by a mean of 0.22 eV (2.9%), which passes the limit of 5% that was set beforehand, as do its trends."], "members": [{"member": "Zr(OH)", "note": "In the reference determinant of B2GP-PLYP-D3(BJ), Zr(OH) is a mixture of spins (⟨S²⟩ is 0.98, against 0.75 for a pure doublet), which makes B2GP-PLYP-D3(BJ) less sure.", "ωB97M-V": 6.21, "PBE0-D3(BJ)": 5.99, "r²SCAN-D4": 6.0, "B2GP-PLYP-D3(BJ)": 6.13, "CCSD(T)": 6.35}, {"member": "Zr(OH)2", "note": "The methods disagree on the spin of Zr(OH)2: the singlet is lower in ωB97M-V, by up to 0.05 eV. The relaxed Zr(OH)2 is taken as the triplet in every method.", "ωB97M-V": 6.05, "PBE0-D3(BJ)": 6.12, "r²SCAN-D4": 6.11, "B2GP-PLYP-D3(BJ)": 6.12, "CCSD(T)": 6.15}, {"member": "Zr(OH)3", "ωB97M-V": 6.32, "PBE0-D3(BJ)": 6.33, "r²SCAN-D4": 6.33, "B2GP-PLYP-D3(BJ)": 6.35, "CCSD(T)": 6.4}, {"member": "Zr(OH)4", "ωB97M-V": 10.33, "PBE0-D3(BJ)": 10.09, "r²SCAN-D4": 9.94, "B2GP-PLYP-D3(BJ)": 10.4, "CCSD(T)": 10.51}], "agreement": {"margin": 0.05, "all methods": {"on_each_member's_sign": {"agree": 4, "disagree": 0}, "on_each_pair's_order": {"agree": 4, "disagree": 1, "too_close_to_tell": 1}}, "PBE0-D3(BJ) against ωB97M-V": {"on_each_member's_sign": {"agree": 4, "disagree": 0}, "on_each_pair's_order": {"agree": 5, "disagree": 1}, "mean_difference": -0.095, "mean_absolute_difference_as_percent_of_the_mean_size": 1.9, "mean_absolute_difference_in_changes_between_members_as_percent_of_their_mean_size": 9.0}, "r²SCAN-D4 against ωB97M-V": {"on_each_member's_sign": {"agree": 4, "disagree": 0}, "on_each_pair's_order": {"agree": 5, "disagree": 1}, "mean_difference": -0.133, "mean_absolute_difference_as_percent_of_the_mean_size": 2.3, "mean_absolute_difference_in_changes_between_members_as_percent_of_their_mean_size": 12.1}, "B2GP-PLYP-D3(BJ) against ωB97M-V": {"on_each_member's_sign": {"agree": 4, "disagree": 0}, "on_each_pair's_order": {"agree": 5, "disagree": 0, "too_close_to_tell": 1}, "mean_difference": 0.0225, "mean_absolute_difference_as_percent_of_the_mean_size": 0.9, "mean_absolute_difference_in_changes_between_members_as_percent_of_their_mean_size": 3.8}, "CCSD(T) against ωB97M-V": {"on_each_member's_sign": {"agree": 4, "disagree": 0}, "on_each_pair's_order": {"agree": 5, "disagree": 0, "too_close_to_tell": 1}, "mean_difference": 0.125, "mean_absolute_difference_as_percent_of_the_mean_size": 1.7, "mean_absolute_difference_in_changes_between_members_as_percent_of_their_mean_size": 2.6}}}, {"quantity": "the adiabatic electron affinity, in eV", "methods_and_checks": ["Single points in PySCF, in a triple-zeta basis with diffuse functions (quadruple zeta for CCSD(T)), on ωB97X-D3(BJ) structures, with a shared spin–orbit shift and, unless the value is vertical, zero-point energy. A member may never have been made. Each ion has the lowest form that any start reached. Other isomers weren't searched for, and may lie lower. The check that follows covers only the members that are marked as within it. On 36 measured adiabatic electron affinities of transition metals' compounds (mostly oxides and carbonyls, with only two halides), ωB97M-V is off by a mean of 0.20 eV (9.8%), which passes the limit of 12% that was set beforehand, as do its trends."], "members": [{"member": "Zr(OH)", "note": "In the reference determinant of B2GP-PLYP-D3(BJ), Zr(OH) is a mixture of spins (⟨S²⟩ is 0.98, against 0.75 for a pure doublet), which makes B2GP-PLYP-D3(BJ) less sure. In the reference determinant of B2GP-PLYP-D3(BJ), Zr(OH)⁻ is a mixture of spins (⟨S²⟩ is 2.21, against 2.00 for a pure triplet), which makes B2GP-PLYP-D3(BJ) less sure.", "ωB97M-V": 0.44, "PBE0-D3(BJ)": 0.64, "r²SCAN-D4": 0.61, "B2GP-PLYP-D3(BJ)": 0.37, "CCSD(T)": 0.43}, {"member": "Zr(OH)2", "note": "The methods disagree on the spin of Zr(OH)2: the singlet is lower in ωB97M-V, by up to 0.05 eV. The relaxed Zr(OH)2 is taken as the triplet in every method.", "ωB97M-V": 0.65, "PBE0-D3(BJ)": 0.45, "r²SCAN-D4": 0.41, "B2GP-PLYP-D3(BJ)": 0.59, "CCSD(T)": 0.73}, {"member": "Zr(OH)3", "ωB97M-V": 0.22, "PBE0-D3(BJ)": 0.21, "r²SCAN-D4": 0.18, "B2GP-PLYP-D3(BJ)": 0.28, "CCSD(T)": 0.38}, {"member": "Zr(OH)4", "note": "The lowest form found of Zr(OH)4⁻ doesn't hold its electron in ωB97M-V."}], "agreement": {"margin": 0.05, "all methods": {"on_each_member's_sign": {"agree": 3, "disagree": 0}, "on_each_pair's_order": {"agree": 1, "disagree": 1, "too_close_to_tell": 1}}, "PBE0-D3(BJ) against ωB97M-V": {"on_each_member's_sign": {"agree": 3, "disagree": 0}, "on_each_pair's_order": {"agree": 2, "disagree": 1}, "mean_difference": -0.00333, "mean_absolute_difference_as_percent_of_the_mean_size": 31.3, "mean_absolute_difference_in_changes_between_members_as_percent_of_their_mean_size": 93.0}, "r²SCAN-D4 against ωB97M-V": {"on_each_member's_sign": {"agree": 3, "disagree": 0}, "on_each_pair's_order": {"agree": 2, "disagree": 1}, "mean_difference": -0.0367, "mean_absolute_difference_as_percent_of_the_mean_size": 34.4, "mean_absolute_difference_in_changes_between_members_as_percent_of_their_mean_size": 95.3}, "B2GP-PLYP-D3(BJ) against ωB97M-V": {"on_each_member's_sign": {"agree": 3, "disagree": 0}, "on_each_pair's_order": {"agree": 3, "disagree": 0}, "mean_difference": -0.0233, "mean_absolute_difference_as_percent_of_the_mean_size": 14.5, "mean_absolute_difference_in_changes_between_members_as_percent_of_their_mean_size": 30.2}, "CCSD(T) against ωB97M-V": {"on_each_member's_sign": {"agree": 3, "disagree": 0}, "on_each_pair's_order": {"agree": 2, "disagree": 0, "too_close_to_tell": 1}, "mean_difference": 0.0767, "mean_absolute_difference_as_percent_of_the_mean_size": 19.1, "mean_absolute_difference_in_changes_between_members_as_percent_of_their_mean_size": 39.5}}}, {"quantity": "the peak of the total cross section for ionisation by electrons, in Å²", "methods_and_checks": ["The binary-encounter-Bethe (BEB) model, on PySCF's Hartree–Fock orbitals with its threshold moved to DFT's ionisation energy, or on G₀W₀'s levels from ωB97X-D3(BJ). Both have core potentials beyond Ne. On 1 measured peak cross section of a transition metal's compound, BEB on Hartree–Fock's levels is off by 0.30 Å² (2.0%), but that is too few to judge."], "members": [{"member": "Zr(OH)", "note": "In the reference determinant of B2GP-PLYP-D3(BJ), Zr(OH) is a mixture of spins (⟨S²⟩ is 0.98, against 0.75 for a pure doublet), which makes B2GP-PLYP-D3(BJ) less sure.", "BEB on Hartree–Fock's levels": 7.91, "BEB on G₀W₀'s levels": 9.22}, {"member": "Zr(OH)2", "note": "The methods disagree on the spin of Zr(OH)2: the singlet is lower in ωB97M-V, by up to 0.05 eV. The relaxed Zr(OH)2 is taken as the triplet in every method.", "BEB on Hartree–Fock's levels": 8.77, "BEB on G₀W₀'s levels": 10.3}, {"member": "Zr(OH)3", "BEB on Hartree–Fock's levels": 9.88, "BEB on G₀W₀'s levels": 11.6}, {"member": "Zr(OH)4", "BEB on Hartree–Fock's levels": 11.4, "BEB on G₀W₀'s levels": 13.1}], "agreement": {"BEB on G₀W₀'s levels against BEB on Hartree–Fock's levels": {"on_each_member's_sign": {"agree": 4, "disagree": 0}, "on_each_pair's_order": {"agree": 6, "disagree": 0}, "mean_difference": 1.56, "mean_absolute_difference_as_percent_of_the_mean_size": 16.5, "mean_absolute_difference_in_changes_between_members_as_percent_of_their_mean_size": 12.1}}}, {"quantity": "the mean static electronic polarisability, in Å³", "methods_and_checks": ["ωB97M-V without its VV10 term, in PySCF, with all electrons in x2c-TZVPPall and diffuse functions. The polarisability is the electronic part alone, from the dipole in small static fields. The check that follows covers only the members that are marked as within it. On 16 measured polarisabilities (of hydrides, halides, three metallocenes and OsO4), ωB97M-V is off by a mean of 0.31 Å³ (3.6%), which passes the limit of 6% that was set beforehand, as do its trends."], "members": [{"member": "Zr(OH)", "note": "In the reference determinant of B2GP-PLYP-D3(BJ), Zr(OH) is a mixture of spins (⟨S²⟩ is 0.98, against 0.75 for a pure doublet), which makes B2GP-PLYP-D3(BJ) less sure.", "ωB97M-V": 17.5}, {"member": "Zr(OH)2", "note": "The methods disagree on the spin of Zr(OH)2: the singlet is lower in ωB97M-V, by up to 0.05 eV. The relaxed Zr(OH)2 is taken as the triplet in every method.", "ωB97M-V": 13.6}, {"member": "Zr(OH)3", "ωB97M-V": 9.52}, {"member": "Zr(OH)4", "ωB97M-V": 8.4}]}]}